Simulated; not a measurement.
{"property": "capture of carriers at a defect's level", "host": "β-Ga₂O₃", "formula": "Ga2O3", "space_group": "C2/m", "defect": "C on a site of O next to Fe on a site of Ga", "symbol": "C_O–Fe_Ga", "level": "(+3/+2)", "lies_on": "site 2 of Ga's 2 kinds (6 O at a mean 2.00 Å in the crystal) and site 3 of O's 3 kinds (3 Ga at a mean 1.87 Å in the crystal)", "series": ["Capture at the levels of C_O–Fe_Ga in β-Ga₂O₃", "Capture at the (+3/+2) level of C_O in β-Ga₂O₃, alone and with a neighbouring defect", "Capture at the (+3/+2) level of Fe_Ga in β-Ga₂O₃, alone and with a neighbouring defect"], "method": "Every value is calculated by DFT, and not measured, in our plane-wave PAW DFT code. Each is under its method's name: the screened hybrid HSE06; DD-r²SCAN, which is r²SCAN with a share of 1/ε∞ = 0.265 of unscreened exact exchange; the middle-range hybrid HISS; or plain r²SCAN, whose gap is too narrow. The cell has 170 sites, on r²SCAN's lattice, with one mean-value k-point and smooth cutoffs centred on 510 eV (HSE06 and HISS) and 540 eV (DD-r²SCAN and r²SCAN). Each charge's start came from a search of many sites, shapes and spins in r²SCAN and HSE06, on an earlier build. HSE06 relaxed those starts. To find two states that a downhill path joins, one charge's structure is then given the other charge and relaxed. Each method relaxed both states at those spins, and followed each along the line through the minima, with closed shells kept unpolarised. Lower electronic states were searched for at both minima's structures, and not at the other points. The points take a looser SCF tolerance than the default, which moved a test's energy by under 0.2 meV. Where the carrier leaves its orbital on the defect, the difference of the two curves is extended as a straight line. Levels have Kumagai and Oba's correction (Phys. Rev. B 89, 195205), and count from that method's own band edges. The ions beyond the cell are added, as a second vibration that a point charge displaces, to the relaxation energies, Huang–Rhys factors, light, barriers and cross-sections. Cross-sections follow Alkauskas, Yan and Van de Walle (Phys. Rev. B 90, 075202), on each method's anharmonic curves. All take HSE06's electron–phonon coupling with the bands within 26 meV of the edge, uncorrected for the cell's charge, and a point charge's Sommerfeld factor at HSE06's harmonic mean mass. That analysis is by our own code. There is no spin–orbit coupling, dispersion term, vibrational entropy or narrowing of the gap by vibrations.", "lab_check": {"result": "This kind missed most of the marks that were set before it was compared with measurements. Only its levels passed. The figures are HSE06's, mostly for Si, Ge and GaN, and no gate oxide or silicon nitride was checked.", "levels": "Passed in HSE06 and DD-r²SCAN, and missed in the other two. 55 of 57 were found, and missed by 0.13 eV on average (10% of the gap), and by up to 0.67. DD-r²SCAN's missed by 0.13, HISS's by 0.18 and r²SCAN's by 0.28. Differences within a host missed by 0.14 eV, which is 90% of their mean size, though those over 0.2 eV had the right sign in 93% of pairs. The only three in oxides (Ga₂O₃ and ZnO) were all about 0.4 eV too shallow (34 to 71% of their depth). HSE06's gaps of GaN and AlN are 8% too narrow, and the other hybrids' 5 to 16% too wide. Oxides' gaps may be further off.", "relaxation_energies": "Missed. 20 were too large by 0.17 eV on average (53% of the measured mean), as an offset and not a factor, and the other hybrids' were larger still. In GaN about 0.07 eV of that comes from how the measured ones are defined. Changes within a host were good to 28%, and those over 0.1 eV had the right sign in 96% of pairs. Ten phonon energies were 37% too low, largely as they leave out the ions beyond the cell.", "light": "Missed. All 16 energies were too low, by 0.45 eV on average (17%; DD-r²SCAN's missed by 12% and HISS's by 11%) and by up to 1.3 in ZnO, though changes over 0.2 eV within a host all had the right sign. Ten widths in GaN were within 11% on average, but their order was unreliable.", "cross_sections": "Missed badly. 30 of 44 got a value. The 16 that release under three times their relaxation energy were off by a median factor of 10, and by up to 10⁵. The other 14 were off by a median factor of about 6,000, and by up to 10¹⁰ or more, nearly all too low, as were all 7 at attractive centres.", "barriers": "Missed. The cross-sections' own had a value for only 11, which missed by 0.02 eV on average, or as much as their size. Of the 16 classical barriers on the curves, 8 were under 0.1 eV, and the rest were 0.12 to 2.3 eV. So a high barrier or a small cross-section here doesn't show that the real capture is slow."}, "known_error": "A random sample, of 69 levels of 25 defects, was repeated in HSE06 in a cell about twice as large, at one k-point. In gaps over 2 eV the levels moved by 0.3% of the gap on average, the relaxation energies by 1.5% of their mean and the barriers by 5% of theirs. In narrower gaps those were 1.3%, 7% and 27%, the last mostly in a few cases. Cross-sections typically moved under twofold, but at worst by over 10⁵ (in Ge). By the later, fuller set of those repeats, about one in nine distances between the minima, and one in seven Huang–Rhys factors, moved by 10% or more. Searching 26 crossings in all coordinates changed their barriers by about 20% of their mean, and lowered 5 by over 0.1 eV. In a small cell, VASP's HSE06 repeated 172 sums of the two relaxation energies to 0.3% of their mean in the wider gaps, and to 0.5% in the narrower. In one more it ended in another electronic state, and was 55% higher. A barrier that rests on an extended curve is rough. Searching 61 defects again, with three times the random moves, found a lower state at 7 of their 183 stable charges (4%).", "definitions": "Q is the mass-weighted distance along the straight line from the higher charge's minimum (x = 0) to the lower's (x = 1). A charge's relaxation energy is its energy at the other's structure above its own minimum. Its phonon energy is from the cell's curvature along Q about that minimum, and its Huang–Rhys factor counts the phonons in its relaxation. A barrier on the curves is the least classical energy at which the two states meet, with the carrier at its band's edge. Tunnelling or a crossing off the line can make a real activation energy far lower, and a repulsive centre's field adds to it. Marcus's is (released − λ)²/4λ, for the mean relaxation energy λ, where the two are within twofold. A capture is inverted if it releases more than the final charge's relaxation energy. Light's energies are vertical ones, between the level and that band's edge. They're given where they lie in the gap and both charges keep the carrier on the defect, and don't show that it glows. A width is at half height, for a Gaussian. It takes one vibration along the line for all those in the cell, and so is narrower than they would give wherever soft and stiff ones both take part. A cross-section is for direct capture by many phonons alone, into one final structure, and is the coefficient over √(3kT/m), with the density-of-states mass. It leaves out capture through excited or hydrogen-like states, other vibrations, Auger capture and light, so a real one can be far larger. The carrier is taken to be in its band, though many oxides trap holes by themselves. A host's atom between the sites, with an empty site beside it, has sometimes just swung aside by about 1 Å, with its bonds whole. A small v is a vacancy.", "notes_with_values_in_HSE06_unless_they_name_another_method": ["In this host HSE06 traps a hole with no defect, about 0.24 eV from its band's edge. So a defect binds one only by as much as its level is deeper than that.", "Some of these results are doubtful; see the notes after them."], "band_gap_eV": {"HSE06": 4.21, "DD-r²SCAN": 5.54, "HISS": 5.39, "r²SCAN": 3.02}, "level_above_valence_band_eV": {"HSE06": 2.54, "DD-r²SCAN": 3.41, "HISS": 3.39, "r²SCAN": 1.16}, "distance_between_the_minima_u½Å": {"HSE06": 3.34, "DD-r²SCAN": 3.21, "HISS": 3.26, "r²SCAN": 3.08}, "longest_move_of_an_atom_Å": {"HSE06": 0.34, "DD-r²SCAN": 0.36, "HISS": 0.36, "r²SCAN": 0.38}, "part_of_each_relaxation_energy_from_ions_beyond_the_cell_eV": 0.3, "states": [{"charge": 3, "net_spin_μB": 4, "structure_in_HSE06": "One C lies between the sites, with 3 O at 1.29 Å. One Fe lies between the sites, with 3 O at 1.97 to 2.15 Å and 1 C at 2.50 Å. A 3-fold site of O is empty, 2.96 Å from the C and 1.30 Å from the Fe. A 6-fold site of Ga is empty, 1.34 Å from the C and 1.17 Å from the Fe. The two empty sites are 1.94 Å apart. Those two atoms are 2.50 Å apart. Of the host's other atoms, these have drawn apart: O–Ga from 1.94 to 2.61 Å and Ga–O from 1.94 to 2.62 Å.", "relaxation_energy_eV": {"HSE06": 1.49, "DD-r²SCAN": 1.65, "HISS": 1.85, "r²SCAN": 1.0}, "phonon_energy_meV": {"HSE06": 34, "DD-r²SCAN": 38, "HISS": 39, "r²SCAN": 35}, "Huang_Rhys_factor": {"HSE06": 39.0, "DD-r²SCAN": 40.0, "HISS": 44.0, "r²SCAN": 24.0}}, {"charge": 2, "net_spin_μB": 3, "structure_in_HSE06": "One C lies between the sites, with 3 O at 1.33 to 1.35 Å and 1 Fe at 1.95 Å. One Fe lies 0.97 Å from a 6-fold site of Ga, with 1 C at 1.95 Å, 5 O at 2.05 to 2.43 Å and 2 Ga at 2.55 Å. A 3-fold site of O is empty, 2.70 Å from the C and 1.22 Å from the Fe. Those two atoms are 1.95 Å apart.", "relaxation_energy_eV": {"HSE06": 1.35, "DD-r²SCAN": 1.41, "HISS": 1.32, "r²SCAN": 1.2}, "phonon_energy_meV": {"HSE06": 42, "DD-r²SCAN": 45, "HISS": 47, "r²SCAN": 40}, "Huang_Rhys_factor": {"HSE06": 29.0, "DD-r²SCAN": 29.0, "HISS": 26.0, "r²SCAN": 26.0}}], "electron_capture": {"reaction": "C_O–Fe_Ga(+3) + e⁻ → C_O–Fe_Ga(+2)", "centre": "attractive", "energy_released_eV": {"HSE06": 1.67, "DD-r²SCAN": 2.14, "HISS": 2.0, "r²SCAN": 1.86}, "barrier_rests_on_an_extended_curve_in": "DD-r²SCAN and r²SCAN", "barrier_on_the_curves_eV": {"HSE06": 0.05, "DD-r²SCAN": 0.0}, "Marcus's_barrier_eV": {"HSE06": 0.01, "DD-r²SCAN": 0.06, "HISS": 0.03, "r²SCAN": 0.13}, "emitted_light_eV": {"HSE06": 0.32, "DD-r²SCAN": 0.72, "HISS": 0.68, "r²SCAN": 0.66}, "its_width_at_0_K_eV": {"HISS": 0.41}, "absorbed_light_that_frees_the_carrier_eV": {"HSE06": 3.16, "DD-r²SCAN": 3.78, "HISS": 3.85, "r²SCAN": 2.86}, "doubts_on_the_cross_section": "With the coupling at C_O–Fe_Ga(+3) instead, HSE06 gives 4.6e-17 cm².", "direct_multiphonon_cross_section_at_300_K_cm²": {"HSE06": 2.1e-14, "DD-r²SCAN": 3.6e-14, "HISS": 5.1e-16, "r²SCAN": 3.2e-15}, "its_range_among_the_hybrids_in_decades": 1.8, "in_HSE06": {"coupling_eV_per_u½Å": 0.013, "coupling_taken_at": "C_O–Fe_Ga(+2)", "Sommerfeld_factor_at_300_K": 23.0, "coefficient_at_300_K_cm³_per_s": 4.7e-07, "cross_section_cm²": {"150 K": 3.6e-14, "450 K": 1.6e-14}, "its_activation_energy_near_300_K_eV": -0.02}}, "hole_capture": {"reaction": "C_O–Fe_Ga(+2) + h⁺ → C_O–Fe_Ga(+3)", "centre": "repulsive", "energy_released_eV": {"HSE06": 2.54, "DD-r²SCAN": 3.41, "HISS": 3.39, "r²SCAN": 1.16}, "barrier_on_the_curves_eV": {"r²SCAN": 0.01}, "Marcus's_barrier_eV": {"HSE06": 0.22, "DD-r²SCAN": 0.58, "HISS": 0.51, "r²SCAN": 0.0}, "emitted_light_eV": {"HSE06": 1.05, "DD-r²SCAN": 1.76, "HISS": 1.54, "r²SCAN": 0.16}, "its_width_at_0_K_eV": {"HSE06": 0.51, "DD-r²SCAN": 0.52, "HISS": 0.55}, "absorbed_light_that_frees_the_carrier_eV": {"HSE06": 3.89, "DD-r²SCAN": 4.82, "HISS": 4.71, "r²SCAN": 2.36}, "doubts_on_the_cross_section": "A point charge overstates the repulsion of so heavy or weakly screened a carrier.", "direct_multiphonon_cross_section_at_300_K_cm²": {"HSE06": "under 1e-24", "DD-r²SCAN": "under 1e-24", "HISS": "under 1e-24", "r²SCAN": 2.2e-24}, "in_HSE06": {"coupling_eV_per_u½Å": 0.0046, "coupling_taken_at": "C_O–Fe_Ga(+3)", "Sommerfeld_factor_at_300_K": 2.8e-09}}, "agreement_between_methods": {"the_level_lies": {"in the gap's upper half": "HSE06, DD-r²SCAN and HISS", "in the gap's lower half": "r²SCAN"}, "the_lower_barrier_on_the_curves_is": {"the electron's": "HSE06, DD-r²SCAN and HISS", "the hole's": "r²SCAN"}, "the_electron's_capture_is": {"inverted": "HSE06, DD-r²SCAN, HISS and r²SCAN"}, "the_hole's_capture_is": {"inverted": "HSE06, DD-r²SCAN, HISS and r²SCAN"}, "range_of_λ_among_the_hybrids_as_percent_of_its_mean": 11}, "atoms_in_HSE06": {"orbital_that_takes_the_carrier": "By Löwdin's projections at x = 0.5 and one k-point, which can make like atoms differ, it has 72% on Fe1 (mostly d), 7% on Ga2 (mostly p) and 6% on Ga1 (mostly p), and 1% on the half of the atoms that is furthest from the defect.", "bonds_and_near_distances_that_change_most_Å_from_+3_to_+2": ["C1–Fe1 2.496 → 1.949", "O1–Fe1 2.700 → 2.375", "O3–Fe1 2.709 → 2.433", "O6–Fe1 2.146 → 2.403", "Ga1–Fe1 2.638 → 2.546", "Ga2–Fe1 2.641 → 2.553"], "columns": "atom | place at x = 0, in Å from the defect's middle | move to x = 1, in Å | moments at x = 0 and 1, in μB | Bader charges likewise", "nearest_atoms": ["C1 | 1.47 0.00 -0.75 | -0.22 -0.02 0.26 | 0.01 -0.16 | 2.35 1.83", "Fe1 | -0.52 0.00 0.76 | 0.10 0.01 -0.24 | 3.58 3.17 | 1.18 1.02", "O1 | 1.00 1.12 -1.17 | -0.08 0.02 0.08 | 0.02 -0.03 | -1.30 -1.25", "O2 | 2.33 0.00 0.21 | -0.03 -0.02 0.12 | 0.00 -0.05 | -1.31 -1.28", "Ga1 | -2.43 1.33 -0.48 | 0.07 0.01 0.04 | 0.02 -0.01 | 1.42 1.41", "Ga2 | -2.43 -1.33 -0.49 | 0.07 -0.01 0.05 | 0.02 0.00 | 1.43 1.42", "O4 | 0.28 -1.59 1.61 | 0.00 0.00 0.00 | 0.08 0.04 | -1.33 -1.33", "O5 | 0.27 1.59 1.61 | 0.00 0.01 0.01 | 0.08 0.04 | -1.33 -1.33", "O6 | -1.86 0.00 2.43 | -0.03 0.00 -0.02 | 0.06 0.03 | -1.34 -1.35", "O7 | 3.34 -0.01 -2.33 | -0.03 0.00 0.00 | 0.00 0.00 | -1.33 -1.34", "Ga3 | 4.12 -0.01 -0.70 | -0.15 -0.01 0.05 | 0.00 -0.01 | 1.98 1.97"]}, "curves_in_HSE06": {"columns": "x | Q in u½Å | the cell's energy in eV above its own minimum, of C_O–Fe_Ga(+3) | of C_O–Fe_Ga(+2). Brackets mark a point that the curve leaves out, as one charge's electrons are changing their state there or before it, and a dash one that wasn't obtained.", "points": ["-1.26 | -4.20 | 2.604 | –", "-0.93 | -3.09 | 1.401 | –", "-0.61 | -2.03 | 0.603 | (2.112)", "-0.31 | -1.03 | 0.154 | 1.561", "0.00 | 0.00 | 0.000 | 1.050", "0.25 | 0.83 | 0.094 | 0.766", "0.50 | 1.67 | 0.349 | 0.437", "0.75 | 2.50 | 0.713 | 0.129", "1.00 | 3.34 | 1.193 | 0.000", "1.27 | 4.24 | 1.979 | 0.199", "1.46 | 4.86 | 2.795 | 0.638", "1.65 | 5.50 | 3.956 | 1.447", "1.83 | 6.10 | 5.441 | 2.648"]}, "host_crystal": {"primitive_cell_Å": ["0.0000 3.0398 0.0000", "-1.3888 0.0000 5.6410", "6.1283 -1.5199 0.0022"], "supercell_matrix": [[-2, -2, -1], [-4, 1, 0], [1, -1, -2]], "nearest_image_Å": 12.6, "means_over_directions_in_r²SCAN": {"optical_permittivity": 3.78, "static_permittivity": 11.0, "mean_longitudinal_optical_phonon_meV": 80}, "masses_of_one_band_and_valley_in_HSE06": {"electron": {"density_of_states": 0.27, "harmonic_mean": 0.27}, "hole": {"density_of_states": 3.7, "harmonic_mean": 3.6}}}, "notes_on_the_results": {"notes_with_values_in_HSE06_unless_they_name_another_method": ["In C_O–Fe_Ga(+3), C has left its site.", "In C_O–Fe_Ga(+3), Fe has left its site.", "In C_O–Fe_Ga(+2), C has left its site.", "C_O–Fe_Ga(+2) is never the lowest charge (a negative U), by at least 0.10 eV: +3 and +1 are equal at 2.45 eV from the valence band's edge.", "In DD-r²SCAN the curves leave out one or more points at or between the minima, from where the energy or slope breaks from their trend, so barriers beyond that are less sure.", "In DD-r²SCAN and HISS a second electron changes its orbital between the two states, so a real capture probably passes through an excited state.", "In r²SCAN the carrier changes its orbital on the defect between the minima. The curves keep to one orbital, so barriers beyond that change are less sure."]}, "run_times": ["HSE06 relaxation and search for lower electronic states in our DFT code, 3 runs (170 atoms): 42 to 66 s each on one H100.", "HSE06 in our DFT code: both charges' relaxations, the points of both curves, and the searches for lower electronic states (170 atoms): 378 s on one H100.", "HSE06 relaxation of the perfect supercell, and band edges in the primitive cell, in our DFT code (170 atoms): 19 s on one H200.", "HSE06 electron–phonon couplings with the band edges in our DFT code (170 atoms): 265 s on one H100.", "DD-r²SCAN in our DFT code: both charges' relaxations, the points of both curves, and the searches for lower electronic states (170 atoms): 696 s on one H100.", "DD-r²SCAN relaxation of the perfect supercell, and band edges in the primitive cell, in our DFT code (170 atoms): 17 s on one H200.", "HISS in our DFT code: both charges' relaxations, the points of both curves, and the searches for lower electronic states (170 atoms): 482 s on one H100.", "HISS relaxation of the perfect supercell, and band edges in the primitive cell, in our DFT code (170 atoms): 51 s on one H200.", "r²SCAN in our DFT code: both charges' relaxations, the points of both curves, and the searches for lower electronic states (170 atoms): 2,452 s on 32 vCPUs (AMD EPYC 9755).", "r²SCAN relaxation of the perfect supercell, and band edges in the primitive cell, in our DFT code (170 atoms): 20 s on 32 vCPUs (AMD EPYC)."]}